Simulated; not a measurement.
{"formula": "HfZr2Ni4Bi4", "space_group": "I-42m", "property": "infrared spectrum", "method": {"name": "r²SCAN, from the harmonic vibrations at Γ and the Born charges", "program": "dft", "known_error": "In our tests of r²SCAN on 200 measured infrared and Raman lines of 41 crystals, half of the frequencies were within 1.6% and nine in ten within 7%, soft ones worst, but no intensity was compared with a measurement."}, "notes": ["By symmetry, the optical modes are 3A1 + 2B1, seen in Raman spectra alone; 5B2 + 9E, seen in both Raman and infrared spectra; and 2A2, seen in neither.", "Only a few kinds of bond are examined in naming a mode's motion, so it may also stretch others.", "The lines are at their harmonic, transverse frequencies. Stability away from Γ wasn't calculated. Intensities are areas, averaged over directions and for a mole of the formula as it's written. A relative one has the largest as 100, and is null where symmetry forbids the line. Brackets give the direction of the field that is absorbed. Only the main shares of the kinetic energy are given.", "The values leave out spin–orbit coupling.", "The remaining notes are on the crystal's structure and ground state.", "Without spin–orbit coupling, the gap in r²SCAN of a compound of Pb, Bi or Po can be far wider than the real one, as it is in PbTe and Bi₂Te₃."], "values": {"infrared_active_lines": 14, "strongest_line_cm-1": 216, "its_intensity_km_per_mol": 1531, "total_intensity_km_per_mol": 2479, "highest_polar_longitudinal_frequency_cm-1": 236, "lines": [{"frequency_cm-1": 73, "symmetry": "E (⊥ c)", "relative_intensity": 0, "raman_active": true, "kinetic_energy": "Bi 89%"}, {"frequency_cm-1": 83, "symmetry": "A1", "relative_intensity": null, "raman_active": true, "kinetic_energy": "Bi 95%"}, {"frequency_cm-1": 84, "symmetry": "B2 (∥ c)", "relative_intensity": 0, "raman_active": true, "kinetic_energy": "Bi 70%, Hf 15%"}, {"frequency_cm-1": 86, "symmetry": "E (⊥ c)", "relative_intensity": 0, "raman_active": true, "kinetic_energy": "Bi 76%"}, {"frequency_cm-1": 93, "symmetry": "E (⊥ c)", "relative_intensity": 0, "raman_active": true, "kinetic_energy": "Bi 71%, Zr 16%"}, {"frequency_cm-1": 117, "symmetry": "A2", "relative_intensity": null, "raman_active": false, "kinetic_energy": "Bi 91%"}, {"frequency_cm-1": 123, "symmetry": "B2 (∥ c)", "relative_intensity": 0, "raman_active": true, "kinetic_energy": "Hf 66%, Bi 31%"}, {"frequency_cm-1": 139, "symmetry": "E (⊥ c)", "relative_intensity": 4, "raman_active": true, "kinetic_energy": "Hf 44%, Bi 27%, Ni 22%"}, {"frequency_cm-1": 162, "symmetry": "E (⊥ c)", "relative_intensity": 2, "raman_active": true, "kinetic_energy": "Ni 48%, Zr 37%, Bi 16%"}, {"frequency_cm-1": 173, "symmetry": "B1", "relative_intensity": null, "raman_active": true, "kinetic_energy": "Ni 64%, Zr 36%", "motion": "stretches Ni–Bi"}, {"frequency_cm-1": 175, "symmetry": "E (⊥ c)", "relative_intensity": 2, "raman_active": true, "kinetic_energy": "Ni 45%, Zr 24%, Bi 23%", "motion": "stretches Ni–Bi"}, {"frequency_cm-1": 189, "symmetry": "B2 (∥ c)", "relative_intensity": 5, "raman_active": true, "kinetic_energy": "Ni 36%, Bi 34%, Zr 27%", "motion": "stretches Ni–Bi"}, {"frequency_cm-1": 193, "symmetry": "B1", "relative_intensity": null, "raman_active": true, "kinetic_energy": "Zr 64%, Ni 36%"}, {"frequency_cm-1": 204, "symmetry": "A2", "relative_intensity": null, "raman_active": false, "kinetic_energy": "Ni 91%", "motion": "stretches Ni–Bi"}, {"frequency_cm-1": 206, "symmetry": "E (⊥ c)", "relative_intensity": 0, "raman_active": true, "kinetic_energy": "Ni 55%, Zr 25%, Bi 17%", "motion": "stretches Ni–Bi"}, {"frequency_cm-1": 207, "symmetry": "B2 (∥ c)", "relative_intensity": 13, "raman_active": true, "kinetic_energy": "Ni 95%", "motion": "stretches Ni–Bi"}, {"frequency_cm-1": 208, "symmetry": "A1", "relative_intensity": null, "raman_active": true, "kinetic_energy": "Ni 98%", "motion": "stretches Ni–Bi"}, {"frequency_cm-1": 214, "symmetry": "E (⊥ c)", "relative_intensity": 0, "raman_active": true, "kinetic_energy": "Zr 41%, Ni 38%, Bi 21%", "motion": "stretches Ni–Bi"}, {"frequency_cm-1": 216, "symmetry": "E (⊥ c)", "relative_intensity": 100, "raman_active": true, "kinetic_energy": "Ni 71%, Zr 24%", "motion": "stretches Ni–Bi"}, {"frequency_cm-1": 218, "symmetry": "A1", "relative_intensity": null, "raman_active": true, "kinetic_energy": "Ni 97%", "motion": "stretches Ni–Bi"}, {"frequency_cm-1": 220, "symmetry": "B2 (∥ c)", "relative_intensity": 36, "raman_active": true, "kinetic_energy": "Ni 49%, Zr 44%"}]}, "structure": {"cell": {"a": 6.195, "c": 12.219}, "sites": [["Hf", "2a", 0, 0, 0], ["Zr", "4d", 0, 0.5, 0.25], ["Ni", "8i", 0.2337, 0.2337, 0.1295], ["Bi", "4c", 0, 0.5, 0], ["Bi", "4e", 0, 0, 0.268]], "relaxed_in": "r²SCAN", "starting_structure": "a calculated one from the Open Quantum Materials Database"}, "ground_state": {"method": "r²SCAN", "program": "dft", "energy_above_hull_meV_per_atom": 0, "magnetic_order": "none"}, "notes_on_the_results": {"notes": ["The Born charges, as means over directions and each element's atoms, are 2.88 for Hf, 2.43 for Zr, −3.04 for Ni and 1.11 for Bi. A line's dipole needn't follow from the mean Born charges, since their principal values run from 0.57 to 1.52 for Bi."]}, "run_times": {"this_property": ["r²SCAN DFPT Γ-point phonons, permittivity and Born charges with their ground state (11 atoms, 5×5×5 k-mesh, 7×7×7 k-mesh for the density and further k-points of its own for the field's response): 3.7 min on 16 vCPUs (Intel Xeon)."]}}